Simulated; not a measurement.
{"formula": "TlSn5Br12", "space_group": "C2/m", "property": "electric field gradients and quadrupole couplings", "method": {"name": "r²SCAN+rVV10", "program": "dft", "known_error": "In our tests on 74 crystals, none a known magnet or with a U, 83 quadrupole couplings lay typically 10% from the measured ones, but small ones can be far off, and in four salts with nearly degenerate d orbitals Fe's Mössbauer splittings were mostly 1.6 to 3 times too large."}, "notes": ["The gradients are for atoms at rest. Vzz is the tensor's principal value of largest size. A coupling is the size of eQVzz/h, for the isotope's tabulated quadrupole moment Q (Stone, IAEA, INDC(NDS)-0833, 2021). A site's number counts its element's sites in the structure's order.", "Spin–orbit coupling is left out, which can move the gradients at and beside Tl and Sn. In our tests it moved some heavy elements' by next to nothing, and Bi's in Bi₂Se₃ by over half.", "We haven't compared a gradient at Tl with measurement, so the known error doesn't cover it.", "The gradients are those of the magnetic state, whose order, uneven filling of the orbitals or slight distortion can give a site a gradient or an asymmetry that the structure's symmetry forbids. Where it makes a site's atoms differ, the largest is given. An NQR line leaves out the hyperfine field of that order, which would split it.", "The remaining notes are on the crystal's structure and ground state.", "Without a U, r²SCAN+rVV10 can turn an insulating oxide or halide with moments into a metal.", "r²SCAN+rVV10 can give a metal moments that are too large, or that the real one lacks, and can choose the wrong order."], "caution": "Some of these results are doubtful; see the notes after them.", "structure": {"cell": {"a": 7.566, "b": 13.084, "c": 12.626, "beta": 101.56}, "sites": [["Tl", "2a", 0, 0, 0], ["Sn", "2d", 0, 0.5, 0.5], ["Sn", "4g", 0, 0.3338, 0], ["Sn", "4h", 0, 0.1654, 0.5], ["Br", "4i", 0.1241, 0, 0.3642], ["Br", "4i", 0.3298, 0, 0.8663], ["Br", "8j", 0.1223, 0.3321, 0.3703], ["Br", "8j", 0.232, 0.1882, 0.1323]], "relaxed_in": "r²SCAN+rVV10", "starting_structure": "a calculated one from the Alexandria database"}, "values": {"sites": {"Tl": {"Vzz_1e21_V_per_m2": 5.38, "asymmetry": 0.03}, "Sn1": {"Vzz_1e21_V_per_m2": 2.51, "asymmetry": 0.26}, "Sn2": {"Vzz_1e21_V_per_m2": 0.74, "asymmetry": 0.02}, "Sn3": {"Vzz_1e21_V_per_m2": 2.54, "asymmetry": 0.11}, "Br1": {"Vzz_1e21_V_per_m2": 1.18, "asymmetry": 0.79, "Vzz_axis": "along a", "isotope": "79Br", "quadrupole_coupling_size_MHz": 8.8, "highest_NQR_line_MHz": 4.84}, "Br2": {"Vzz_1e21_V_per_m2": 16.2, "asymmetry": 0.77, "Vzz_axis": "along b", "isotope": "79Br", "quadrupole_coupling_size_MHz": 121, "highest_NQR_line_MHz": 66.0}, "Br3": {"Vzz_1e21_V_per_m2": -3.06, "asymmetry": 0.39, "Vzz_axis": "at 58° to its shortest bond (to Sn)", "isotope": "79Br", "quadrupole_coupling_size_MHz": 22.8, "highest_NQR_line_MHz": 11.7}, "Br4": {"Vzz_1e21_V_per_m2": 18.5, "asymmetry": 0.57, "Vzz_axis": "at 40° to its shortest bond (to Sn)", "isotope": "79Br", "quadrupole_coupling_size_MHz": 138, "highest_NQR_line_MHz": 72.8}}}, "ground_state": {"method": "r²SCAN+rVV10", "program": "dft", "energy_above_hull_meV_per_atom": 92, "magnetic_order": "ferromagnetic", "kind_of_order_is_decided_in_this_method": false}, "notes_on_the_results": {"notes": ["By Löwdin's projections, Br2's p orbital along the axis of Vzz holds 1.67 electrons, and the two across it 1.82 each on average; Br3's p orbital along the axis of Vzz holds 1.81 electrons, and the two across it 1.76 each on average; Br4's p orbital along the axis of Vzz holds 1.65 electrons, and the two across it 1.83 each on average. These counts move charge from anions to cations, so they compare only between sites with like neighbours, and to about 0.03 electron. In our tests an imbalance of under 0.2 electron followed the gradient poorly.", "At Tl, Sn1, Sn2 and Sn3, a coarser mesh of k-points may change the gradient by up to a quarter, or by 0.04 × 10²¹ V/m² where it is small.", "The remaining notes are on the crystal's structure and ground state.", "The magnetic order is undecided, since the lowest states are too close to rank with confidence.", "The ground state's Fermi level lies about 0.2 eV below a gap of about 1.6 eV, with 1 hole between them for every 18 atoms."]}, "run_times": {"this_property": ["r²SCAN+rVV10 single point with electric field gradients, 2 runs (18 atoms, spin-polarised): 1.9 min (168 k-points) and 3.4 min (336 k-points) on 16 vCPUs (Intel Xeon).", "r²SCAN+rVV10 single point (18 atoms, 168 k-points, spin-polarised): 66 s on 16 vCPUs (AMD EPYC).", "Together these used 1.7 vCPU-hours."]}}